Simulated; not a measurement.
{"formula": "Hf3Al", "space_group": "P6_3/mmc", "property": "Bader charges", "method": {"name": "r²SCAN, with Bader's analysis of the density", "program": "our DFT code", "known_error": "In our tests on over 100 crystals, our DFT code's and VASP's mean charges of an element differed by 0.01 e in the median, and by about 0.3 e at most, in perchlorates, where our DFT code's match a calculation with all the electrons."}, "notes": ["A Bader charge is not an oxidation state: in a salt it's usually smaller, and in an alloy it also counts how the atoms share the space.", "Our own script averages the atoms' charges, and gives any maximum of the density on a bond between two like atoms of a non-metal or metalloid to those atoms.", "Electrons between the atoms, as in an electride, count as an atom's unless the density has a maximum there.", "The values leave out spin–orbit coupling."], "structure": {"cell": {"a": 6.137, "c": 4.971}, "sites": [["Hf", "6h", 0.8295, 0.659, 0.25], ["Al", "2c", "1/3", "2/3", 0.25]], "relaxed_in": "r²SCAN", "starting_structure": "a calculated one from the Materials Project"}, "values": {"mean_charges_e": {"Hf": 0.28, "Al": -0.83}, "mean_basin_volumes_Å3": {"Hf": 20.1, "Al": 20.7}}, "ground_state": {"method": "r²SCAN", "program": "our DFT code", "energy_above_hull_meV_per_atom": 18, "magnetic_order": "none"}, "run_times": {"this_property": ["Our DFT code, r²SCAN single point with Bader charges (8 atoms, 640 k-points): 31 s on 4 vCPUs (Intel Xeon)."]}}